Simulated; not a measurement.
{"material": "amorphous SiO₂/largely crystalline HfO₂ with an oxide layer of 50% Ba and 50% Li", "family": "dipole layers between amorphous silica and largely crystalline hafnia", "design": {"dopant": "Li", "codopant": "Ba", "share": 50}, "added_cations_1e14_per_cm2": {"Ba": 3.63, "Li": 3.63}, "method": "Learned potentials made this structure. NEP89 quenched the two films, and PET-MAD relaxed them, and then, with every mass set to 25 u, melted the middle of the stack at 5000 K, held it at 3200 K for 4.5 ps, cooled it to 1400 K in 9 ps and then to 100 K, and relaxed it. r²SCAN at 500 eV (PAW, Γ point, dipole correction) then relaxed it for up to 12 steps, towards 0.12 eV/Å. Atoms tagged 0 stayed where the potentials put them, and those tagged 2 moved as one body. The undoped stacks' and crystalline oxides' values were calculated beforehand in the DFT code, with the same PAW files. A threshold shift is the vacuum step of a blank, which is the same stack with a layer of HfO₂, less this stack's.", "check_against_measurements": "This method missed its check: for six elements, differences between mean shifts were 0.32 V off, where 0.25 was allowed and predicting no change gives 0.44. That supports a large change's direction, and not its size. The other quantities are unchecked. No measured shift was compared for Ba. No measured shift was compared for Li.", "limits": "There is no silicon channel, gate metal or fixed charge, and the layer was put at the interface by hand. The potentials have no explicit long-range electrostatics. PET-MAD's energies favour large dipoles more than r²SCAN's do, so it probably exaggerates differences between layers. The slab's free faces can set its gap. The melt's height is fixed by an assumed volume for each oxide, which the added thickness mostly repeats.", "note": "This is one small glass. Its step scatters from glass to glass by 0.6 to 1.2 V, depending on the layer, so only the mean of many is a prediction. A state's shares are as the DFT code divides it among the atoms, and another division would give other shares.", "zero_of_the_shifts": "The blank only adds HfO₂ to HfO₂, which should shift nothing, yet its vacuum step lies 0.26 ± 0.05 V from that of the stack with no layer, for an unknown cause. So the zero of these shifts is unsure by about that much, and those from the blank were mostly more negative than the measured ones.", "threshold_shift_of_all_cells_V": {"mean": -1.158, "standard_error": 0.077, "cells": 126, "mean_from_the_stack_with_no_layer": -0.893}, "r2SCAN": {"vacuum_step_hafnia_less_silica_eV": -0.376, "slab_gap_eV": 4.136, "highest_filled_state_shares": {"Si": 0.0, "O": 0.95, "Hf": 0.04, "Ba": 0.01, "Li": 0.0}, "lowest_empty_state_shares": {"Si": 0.0, "O": 0.39, "Hf": 0.6, "Ba": 0.0, "Li": 0.01}, "threshold_shift_V": -1.766, "largest_force_left_eV_per_angstrom": 0.079, "dopants": {"Ba": {"effective_coordination_number": 5.57, "oxygen_bond_angstrom": 2.7, "share_of_its_oxygens_on_Si": 0.57, "share_of_its_oxygens_on_Hf": 0.62}, "Li": {"effective_coordination_number": 2.99, "oxygen_bond_angstrom": 1.926, "share_of_its_oxygens_on_Si": 0.62, "share_of_its_oxygens_on_Hf": 0.62}}, "Si_O_Si_bridges": 42, "oxygens_on_one_Si": 12, "O_O_bonds": 0}, "structure_from_the_learned_potentials": {"cell_angstrom": [10.5, 10.5, 29.0], "elements": "Si Si O O O Si O Si Si O O Si O O Si O O O O O O Si O O Si Si Si Si O O O Si O O O O Si O Si O O O O O Si O O O Si O O Si O Si O O Si O O O Si O Si O O O O O Si O Si O Hf O Hf O O O O O O O O O Hf Hf Hf Hf O O O O O O O Hf Hf Hf O O O O O Hf Hf O O O O Hf O Hf O O O Hf O Hf Hf O Hf O O Hf O O O O Hf Hf Hf O Hf O O O O O Hf O Hf O O O O Ba Ba Li O O O Li Ba Li Ba O Li O", "tags": "11010011101110000100101101000010011000100000001101111100010111110011101111111111112121212122211211222122222122221212212212121221212111212111122211111111111111", "positions_angstrom": [[9.202, 6.287, 12.187], [5.81, 7.601, 9.784], [6.332, 1.3, 5.467], [5.635, 0.092, 15.963], [5.314, 8.679, 8.675], [4.929, 1.329, 6.321], [4.934, 1.92, 11.752], [7.486, 3.951, 10.79], [3.7, 0.942, 11.356], [9.841, 3.925, 7.194], [6.124, 3.25, 13.813], [10.276, 0.026, 12.36], [2.433, 4.946, 13.209], [1.359, 10.039, 5.714], [8.41, 9.022, 7.661], [3.289, 8.158, 5.894], [5.456, 6.79, 6.69], [5.954, 4.376, 10.772], [3.045, 9.826, 7.907], [9.927, 9.384, 7.232], [4.525, 6.712, 10.263], [8.284, 3.799, 7.656], [0.895, 3.47, 11.724], [0.293, 0.953, 11.071], [10.483, 0.13, 6.359], [2.454, 9.222, 13.122], [7.74, 1.018, 6.242], [6.879, 6.454, 7.385], [4.402, 2.863, 6.401], [0.426, 1.409, 7.229], [2.685, 1.96, 10.557], [3.821, 6.833, 6.673], [3.861, 0.31, 5.631], [5.985, 8.645, 14.209], [6.581, 0.698, 13.454], [8.003, 7.577, 7.056], [0.567, 2.962, 7.62], [3.082, 6.84, 8.152], [1.064, 2.283, 10.626], [7.867, 2.301, 7.228], [8.279, 9.181, 9.253], [9.19, 0.723, 5.488], [6.716, 6.516, 9.004], [3.444, 5.372, 6.047], [4.472, 10.071, 8.68], [1.948, 3.514, 7.046], [10.117, 0.924, 13.654], [4.238, 10.414, 10.23], [2.856, 9.693, 6.276], [8.662, 6.867, 13.582], [8.399, 4.92, 11.761], [3.453, 5.847, 9.387], [6.632, 8.286, 11.008], [6.512, 10.12, 14.664], [8.104, 3.951, 9.248], [0.556, 2.949, 9.238], [3.469, 4.04, 6.996], [3.082, 0.233, 12.65], [7.447, 10.14, 7.023], [0.896, 9.339, 12.62], [6.291, 2.126, 12.701], [7.507, 2.489, 11.62], [1.499, 4.97, 11.869], [0.3, 5.974, 12.151], [3.98, 4.497, 8.501], [5.157, 0.792, 7.854], [2.406, 5.322, 10.519], [8.881, 9.812, 11.791], [1.946, 5.211, 14.806], [7.414, 4.981, 6.96], [8.246, 8.71, 10.804], [9.05, 7.334, 10.956], [7.541, 4.427, 19.468], [1.142, 2.472, 17.455], [0.58, 2.354, 19.326], [0.949, 4.561, 19.074], [1.071, 6.79, 17.511], [9.2, 2.981, 19.871], [6.463, 7.94, 17.024], [3.828, 0.144, 18.355], [6.379, 5.951, 18.944], [5.927, 3.158, 19.952], [2.429, 9.602, 23.524], [5.861, 8.361, 19.642], [2.427, 2.918, 21.999], [2.455, 4.084, 17.74], [5.926, 8.167, 22.004], [7.772, 7.536, 18.617], [4.177, 6.764, 21.518], [7.943, 9.677, 18.213], [9.428, 9.598, 23.529], [7.676, 9.286, 21.712], [2.426, 1.542, 23.471], [9.604, 8.088, 19.805], [8.046, 9.648, 15.106], [4.179, 0.253, 23.096], [2.183, 8.126, 16.529], [8.138, 1.401, 18.618], [2.427, 6.792, 23.474], [0.677, 9.286, 21.708], [0.68, 6.765, 21.517], [9.0, 5.813, 18.911], [0.677, 4.036, 21.706], [5.927, 2.919, 21.999], [7.678, 0.252, 23.097], [2.425, 4.351, 23.525], [7.675, 6.766, 21.518], [3.754, 5.425, 18.359], [4.176, 1.515, 21.515], [7.678, 5.502, 23.097], [0.68, 1.514, 21.513], [9.427, 2.918, 21.998], [2.81, 4.152, 15.715], [5.928, 4.347, 23.528], [8.77, 1.222, 16.726], [4.177, 5.502, 23.1], [7.678, 1.514, 21.514], [7.447, 7.488, 15.169], [0.678, 5.502, 23.096], [9.428, 6.789, 23.472], [9.314, 9.8, 16.713], [4.178, 4.036, 21.711], [2.348, 7.652, 19.868], [9.427, 8.168, 22.003], [3.966, 2.763, 17.671], [4.18, 9.288, 21.707], [9.427, 1.538, 23.467], [0.795, 9.565, 16.777], [2.428, 8.168, 22.002], [5.559, 9.653, 17.834], [0.678, 0.253, 23.095], [8.923, 7.616, 16.714], [4.227, 7.046, 19.281], [2.558, 6.676, 15.175], [5.927, 9.596, 23.533], [2.648, 9.29, 14.783], [9.428, 4.349, 23.526], [3.876, 8.197, 17.582], [4.406, 1.771, 19.332], [10.048, 0.66, 19.009], [0.46, 6.497, 19.387], [5.928, 1.536, 23.466], [7.678, 4.036, 21.709], [5.924, 6.787, 23.474], [6.199, 0.838, 18.839], [2.731, 1.13, 15.905], [5.077, 5.739, 12.779], [4.734, 3.223, 10.084], [2.526, 2.633, 19.877], [3.345, 8.011, 12.657], [6.328, 5.967, 14.95], [10.171, 6.17, 16.395], [5.694, 4.106, 16.35], [0.203, 9.649, 19.784], [9.195, 2.922, 14.671], [7.621, 3.29, 17.869], [4.187, 8.078, 14.373], [0.388, 4.981, 15.093]]}, "structure_after_r2SCAN": {"cell_angstrom": [10.5, 10.5, 29.0], "elements": "Si Si O O O Si O Si Si O O Si O O Si O O O O O O Si O O Si Si Si Si O O O Si O O O O Si O Si O O O O O Si O O O Si O O Si O Si O O Si O O O Si O Si O O O O O Si O Si O Hf O Hf O O O O O O O O O Hf Hf Hf Hf O O O O O O O Hf Hf Hf O O O O O Hf Hf O O O O Hf O Hf O O O Hf O Hf Hf O Hf O O Hf O O O O Hf Hf Hf O Hf O O O O O Hf O Hf O O O O Ba Ba Li O O O Li Ba Li Ba O Li O", "tags": "11010011101110000100101101000010011000100000001101111100010111110011101111111111112121212122211211222122222122221212212212121221212111212111122211111111111111", "positions_angstrom": [[9.271, 6.28, 12.091], [5.795, 7.593, 9.778], [6.332, 1.3, 5.467], [5.482, -0.036, 15.601], [5.314, 8.679, 8.675], [4.929, 1.329, 6.321], [4.859, 2.005, 11.625], [7.502, 3.962, 10.783], [3.662, 0.968, 11.28], [9.841, 3.925, 7.194], [6.094, 3.142, 13.737], [10.227, 0.005, 12.322], [2.502, 4.943, 13.006], [1.359, 10.039, 5.714], [8.41, 9.022, 7.661], [3.289, 8.158, 5.894], [5.456, 6.79, 6.69], [5.98, 4.42, 10.761], [3.045, 9.826, 7.907], [9.927, 9.384, 7.232], [4.518, 6.692, 10.244], [8.284, 3.799, 7.656], [0.876, 3.428, 11.712], [0.185, 0.949, 11.026], [10.483, 0.13, 6.359], [2.405, 9.216, 12.921], [7.74, 1.018, 6.242], [6.879, 6.454, 7.385], [4.402, 2.863, 6.401], [0.426, 1.409, 7.229], [2.612, 1.908, 10.46], [3.821, 6.833, 6.673], [3.861, 0.31, 5.631], [5.971, 8.496, 13.92], [6.447, 0.572, 13.138], [8.003, 7.577, 7.056], [0.567, 2.962, 7.62], [3.082, 6.84, 8.152], [1.011, 2.246, 10.609], [7.867, 2.301, 7.228], [8.279, 9.181, 9.253], [9.19, 0.723, 5.488], [6.716, 6.516, 9.004], [3.444, 5.372, 6.047], [4.472, 10.071, 8.68], [1.948, 3.514, 7.046], [10.149, 0.874, 13.646], [4.249, 10.407, 10.222], [2.856, 9.693, 6.276], [8.879, 6.941, 13.487], [8.443, 4.892, 11.764], [3.455, 5.841, 9.363], [6.61, 8.274, 11.0], [6.437, 10.008, 14.362], [8.104, 3.951, 9.248], [0.556, 2.949, 9.238], [3.469, 4.04, 6.996], [3.016, 0.271, 12.566], [7.447, 10.14, 7.023], [0.85, 9.308, 12.441], [6.238, 2.086, 12.57], [7.485, 2.47, 11.534], [1.503, 4.924, 11.736], [0.354, 5.992, 11.92], [3.98, 4.497, 8.501], [5.157, 0.792, 7.854], [2.377, 5.245, 10.387], [8.826, 9.784, 11.794], [1.942, 5.23, 14.562], [7.414, 4.981, 6.96], [8.218, 8.69, 10.79], [9.0, 7.299, 10.862], [7.396, 4.427, 19.093], [0.932, 2.456, 17.035], [0.397, 2.288, 18.903], [0.748, 4.515, 18.707], [0.989, 6.699, 17.111], [9.045, 2.93, 19.458], [6.391, 7.859, 16.705], [3.656, 0.041, 18.0], [6.198, 5.922, 18.604], [5.787, 3.113, 19.527], [2.283, 9.593, 23.096], [5.738, 8.326, 19.3], [2.28, 2.909, 21.57], [2.296, 4.019, 17.451], [5.78, 8.158, 21.576], [7.648, 7.54, 18.33], [4.031, 6.755, 21.09], [7.754, 9.667, 17.908], [9.282, 9.59, 23.1], [7.53, 9.277, 21.283], [2.28, 1.533, 23.042], [9.49, 8.086, 19.399], [7.967, 9.639, 14.857], [4.033, 0.244, 22.667], [2.114, 8.127, 16.286], [7.92, 1.412, 18.276], [2.281, 6.784, 23.045], [0.531, 9.277, 21.28], [0.534, 6.756, 21.089], [8.845, 5.795, 18.583], [0.531, 4.027, 21.277], [5.781, 2.91, 21.57], [7.532, 0.243, 22.668], [2.279, 4.342, 23.097], [7.529, 6.757, 21.089], [3.613, 5.339, 18.049], [4.03, 1.506, 21.086], [7.531, 5.493, 22.669], [0.533, 1.505, 21.084], [9.281, 2.909, 21.57], [2.743, 4.131, 15.454], [5.782, 4.338, 23.099], [8.542, 1.224, 16.401], [4.031, 5.493, 22.671], [7.532, 1.505, 21.086], [7.494, 7.468, 14.951], [0.532, 5.493, 22.668], [9.282, 6.78, 23.043], [9.241, 9.849, 16.504], [4.031, 4.027, 21.282], [2.204, 7.642, 19.436], [9.281, 8.159, 21.574], [3.794, 2.66, 17.275], [4.034, 9.28, 21.279], [9.281, 1.529, 23.039], [0.725, 9.541, 16.564], [2.282, 8.16, 21.573], [5.43, 9.59, 17.469], [0.532, 0.244, 22.666], [8.91, 7.673, 16.485], [4.126, 6.97, 18.928], [2.589, 6.675, 14.92], [5.78, 9.587, 23.104], [2.567, 9.25, 14.572], [9.282, 4.34, 23.097], [3.853, 8.1, 17.235], [4.232, 1.685, 18.922], [9.872, 0.577, 18.543], [0.317, 6.458, 18.968], [5.782, 1.527, 23.037], [7.532, 4.027, 21.28], [5.778, 6.778, 23.045], [6.009, 0.816, 18.421], [2.541, 1.168, 15.461], [5.103, 5.768, 12.734], [4.763, 3.28, 10.043], [2.351, 2.633, 19.426], [3.334, 8.06, 12.415], [6.667, 5.777, 14.685], [10.123, 6.282, 15.881], [5.492, 4.228, 16.165], [0.181, 9.578, 19.308], [9.04, 3.004, 14.54], [7.477, 3.315, 17.486], [4.123, 8.116, 14.162], [0.373, 5.006, 14.736]]}, "run_times": ["melt and quench of 2 cells with the learned potential PET-MAD, 64 runs (158 atoms): 1,966 to 4,964 s each on 4 vCPUs (AMD EPYC, Intel Xeon).", "r²SCAN relaxation, 126 runs (158 atoms): 101 to 1,729 s each on 16 vCPUs (AMD EPYC, Intel Xeon).", "HSE06 single point, 4 runs (158 atoms): 410 to 620 s each on 16 vCPUs (AMD EPYC)."]}